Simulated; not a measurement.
{"formula": "CuGaSeS", "space_group": "Cc", "property": "band gap under pressure", "method": {"name": "r²SCAN, from cells of slightly less and more volume with the shape and atoms relaxed, at 0 K", "program": "dft", "known_error": "In our tests of r²SCAN on nine mostly stiff crystals without moments, the gap's dE/d ln V was on average 1.0 eV from the measured one and its dE/dP 7 meV per GPa, though a soft crystal's error per GPa can be many times that."}, "notes": ["The remaining notes are on the crystal's structure and ground state.", "r²SCAN puts Cu's and Ag's filled d levels too high, so such a compound's gap is typically 0.6 to 1.1 eV too narrow, and can close."], "structure": {"cell": {"a": 7.725, "b": 7.727, "c": 6.614, "beta": 125.33}, "sites": [["Cu", "4a", 0, 0.1403, 0], ["Ga", "4a", 0.0201, 0.3806, 0.5007], ["Se", "4a", 0.1366, 0.1216, 0.7502], ["S", "4a", 0.139, 0.3764, 0.2509]], "relaxed_in": "r²SCAN", "starting_structure": "a calculated one from the Open Quantum Materials Database"}, "values": {"gap_slope_with_pressure_meV_per_GPa": 63.3, "gap_slope_with_log_volume_eV": -4.89, "least_direct_gap_slope_with_log_volume_eV": -4.89, "hydrostatic_bulk_modulus_GPa": 77.2}, "ground_state": {"method": "r²SCAN", "program": "dft", "energy_above_hull_meV_per_atom": 5, "band_gap_eV": 0.9, "magnetic_order": "none"}, "notes_on_the_results": {"notes": ["With 2% less and more volume (steps of 0.02 in ln V), and the shape and atoms relaxed, the pressure changes by +1.62 and −1.47 GPa, which is a bulk modulus of 77.2 GPa. Each 1% of volume changes a by 0.34%, b by 0.35% and c by 0.33%, and the angles too.", "The r²SCAN gap changes by +99 meV when squeezed and by −96 meV when stretched, so dE/d ln V is −4.89 eV and dE/dP is 63.3 meV per GPa.", "The gap stays direct, so the least direct gap has nearly the same slope."]}, "run_times": {"this_property": ["r²SCAN relaxation in a fixed cell, 7 runs (8 atoms, 245 k-points): from 13 s (1 step) to 26 s (5 steps) on 16 vCPUs (AMD EPYC), summing to 2.2 min.", "r²SCAN single point with band energies, 3 runs (8 atoms): from 16 s (60 k-points, bands at 44 k-points) to 26 s (128 k-points, bands at 67 k-points) on 4 vCPUs (AMD EPYC), summing to 66 s.", "Together these used 40 vCPU-minutes."]}}